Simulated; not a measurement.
{"material": "amorphous SiO₂/largely crystalline HfO₂ with an oxide layer of 50% Al and 50% Ra", "family": "dipole layers between amorphous silica and largely crystalline hafnia", "design": {"dopant": "Ra", "codopant": "Al", "share": 50}, "added_cations_1e14_per_cm2": {"Al": 3.63, "Ra": 3.63}, "method": "Learned potentials made this structure. NEP89 quenched the two films, and PET-MAD relaxed them, and then, with every mass set to 25 u, melted the middle of the stack at 5000 K, held it at 3200 K for 4.5 ps, cooled it to 1400 K in 9 ps and then to 100 K, and relaxed it. r²SCAN at 500 eV (PAW, Γ point, dipole correction) then relaxed it for up to 12 steps, towards 0.12 eV/Å. Atoms tagged 0 stayed where the potentials put them, and those tagged 2 moved as one body. The undoped stacks' and crystalline oxides' values were calculated beforehand in the DFT code, with the same PAW files. A threshold shift is the vacuum step of a blank, which is the same stack with a layer of HfO₂, less this stack's.", "check_against_measurements": "This method missed its check: for six elements, differences between mean shifts were 0.32 V off, where 0.25 was allowed and predicting no change gives 0.44. That supports a large change's direction, and not its size. The other quantities are unchecked. Measured with Al alone, in other stacks: +40 mV for each 10¹⁴/cm² (Suarez-Segovia et al., IEEE Electron Device Letters), and +0.12 V for 0.56 nm of its oxide (Zheng et al., IEEE Transactions on Electron Devices, 2022). No measured shift was compared for Ra.", "limits": "There is no silicon channel, gate metal or fixed charge, and the layer was put at the interface by hand. The potentials have no explicit long-range electrostatics. PET-MAD's energies favour large dipoles more than r²SCAN's do, so it probably exaggerates differences between layers. The slab's free faces can set its gap. The melt's height is fixed by an assumed volume for each oxide, which the added thickness mostly repeats.", "note": "This is one small glass. Its step scatters from glass to glass by 0.6 to 1.2 V, depending on the layer, so only the mean of many is a prediction. A state's shares are as the DFT code divides it among the atoms, and another division would give other shares.", "zero_of_the_shifts": "The blank only adds HfO₂ to HfO₂, which should shift nothing, yet its vacuum step lies 0.26 ± 0.05 V from that of the stack with no layer, for an unknown cause. So the zero of these shifts is unsure by about that much, and those from the blank were mostly more negative than the measured ones.", "threshold_shift_of_all_cells_V": {"mean": -0.494, "standard_error": 0.077, "cells": 127, "mean_from_the_stack_with_no_layer": -0.227}, "r2SCAN": {"vacuum_step_hafnia_less_silica_eV": -0.805, "slab_gap_eV": 4.14, "highest_filled_state_shares": {"O": 0.94, "Si": 0.04, "Hf": 0.01, "Al": 0.0, "Ra": 0.02}, "lowest_empty_state_shares": {"O": 0.6, "Si": 0.08, "Hf": 0.09, "Al": 0.12, "Ra": 0.12}, "threshold_shift_V": -0.803, "largest_force_left_eV_per_angstrom": 0.091, "dopants": {"Al": {"effective_coordination_number": 3.69, "oxygen_bond_angstrom": 1.766, "share_of_its_oxygens_on_Si": 0.42, "share_of_its_oxygens_on_Hf": 0.33}, "Ra": {"effective_coordination_number": 5.32, "oxygen_bond_angstrom": 2.752, "share_of_its_oxygens_on_Si": 0.23, "share_of_its_oxygens_on_Hf": 0.68}}, "Si_O_Si_bridges": 45, "oxygens_on_one_Si": 6, "O_O_bonds": 0}, "structure_from_the_learned_potentials": {"cell_angstrom": [10.5, 10.5, 29.0], "elements": "O O O Si O Si O Si O O O Si Si O Si O Si O O Si O O O Si Si O O O Si Si O Si O Si O Si O Si O Si O O Si O Si O O O O Si O O O O O O O O O O Si O Si O Si O O O O O Si O Hf Hf O Hf O O O O O O Hf O Hf Hf O Hf O Hf O O O O O Hf Hf Hf O O Hf O Hf O O O O Hf Hf O O O Hf O O O Hf O O Hf O O O Hf O O O O O O Hf O Hf O O O Hf O O Hf O O Hf O O Al Ra O O O Ra O Al O Al Ra Ra O Al O O O", "tags": "111010011010001111101001000000111001010101100100101101010011110010001110222112122122121111221112111212121121212122121122212221212111212212121221111111111111111111", "positions_angstrom": [[2.632, 5.788, 9.862], [4.223, 5.659, 12.015], [4.394, 0.502, 9.689], [3.048, 6.274, 8.378], [5.947, 6.246, 10.033], [3.704, 4.766, 5.912], [3.866, 1.414, 7.423], [5.406, 1.533, 12.086], [1.777, 9.743, 13.173], [5.513, 8.206, 5.298], [6.673, 5.092, 12.379], [8.765, 9.824, 6.23], [5.03, 0.634, 8.24], [2.208, 0.648, 5.474], [3.076, 1.147, 10.393], [5.775, 2.344, 13.463], [5.657, 7.418, 8.919], [0.826, 7.344, 13.87], [8.357, 1.676, 9.819], [8.962, 6.721, 6.422], [2.555, 7.57, 11.88], [8.94, 5.704, 7.701], [10.147, 10.12, 5.386], [9.521, 9.413, 11.078], [7.987, 1.631, 8.217], [7.657, 6.452, 5.451], [0.04, 3.918, 8.859], [5.44, 9.821, 7.348], [5.764, 9.775, 5.741], [8.961, 4.293, 8.498], [3.773, 1.44, 11.866], [6.431, 9.024, 11.309], [0.379, 1.468, 8.695], [3.611, 1.467, 5.822], [2.461, 5.691, 5.31], [5.715, 6.166, 11.648], [8.666, 0.412, 7.42], [9.835, 1.823, 12.248], [1.766, 6.825, 7.556], [0.757, 10.42, 8.941], [6.324, 6.992, 7.495], [8.07, 4.231, 9.894], [2.678, 5.963, 11.483], [6.371, 1.542, 8.29], [6.106, 6.777, 5.89], [9.57, 0.293, 11.912], [8.414, 3.063, 7.568], [5.112, 5.533, 5.486], [1.93, 10.499, 10.114], [1.471, 6.856, 5.947], [6.033, 8.795, 9.738], [9.99, 9.628, 9.552], [4.819, 0.511, 5.146], [8.026, 8.891, 11.284], [8.879, 8.308, 6.827], [6.136, 2.495, 10.963], [3.632, 4.993, 7.533], [3.628, 3.132, 5.5], [5.962, 10.454, 12.01], [0.225, 2.591, 11.154], [1.316, 8.275, 12.646], [5.866, 7.747, 12.183], [1.202, 9.896, 5.892], [1.726, 8.403, 5.413], [7.689, 2.872, 10.71], [1.096, 9.805, 7.497], [4.09, 7.516, 8.576], [7.354, 10.024, 5.414], [8.414, 2.763, 12.231], [2.421, 2.553, 9.85], [0.798, 2.717, 9.632], [10.402, 6.494, 5.68], [4.231, 9.31, 23.42], [9.488, 9.305, 23.432], [5.378, 0.557, 23.854], [3.27, 9.312, 19.68], [9.604, 4.031, 20.177], [0.452, 2.305, 22.036], [2.076, 9.168, 18.156], [5.703, 5.808, 22.035], [5.374, 4.059, 23.849], [4.471, 7.609, 19.924], [4.227, 5.806, 23.42], [8.234, 2.305, 21.849], [5.849, 0.499, 18.278], [1.569, 0.557, 22.318], [4.353, 3.825, 19.551], [0.916, 7.462, 18.327], [4.671, 1.073, 16.699], [8.382, 5.663, 19.713], [0.454, 9.306, 22.037], [8.229, 5.808, 21.848], [1.892, 0.556, 20.203], [2.08, 2.565, 17.986], [1.835, 3.975, 20.231], [1.564, 7.555, 22.314], [5.822, 4.109, 18.177], [3.021, 2.206, 19.806], [2.159, 3.906, 15.354], [2.938, 0.561, 23.793], [3.125, 2.479, 16.27], [0.131, 7.551, 23.847], [3.394, 5.812, 19.726], [5.373, 7.557, 23.851], [6.14, 7.277, 16.269], [6.976, 0.595, 20.177], [8.192, 0.557, 23.811], [5.924, 7.64, 18.302], [4.228, 2.306, 23.422], [4.354, 0.684, 19.594], [2.977, 5.803, 21.831], [10.008, 5.898, 18.534], [1.565, 4.055, 22.315], [2.982, 9.317, 21.832], [7.369, 5.578, 17.839], [5.709, 9.31, 22.04], [8.419, 2.363, 19.648], [4.786, 5.925, 18.176], [2.934, 4.058, 23.788], [9.486, 2.302, 23.432], [0.449, 5.804, 22.032], [9.699, 2.81, 18.0], [8.188, 7.557, 23.805], [6.819, 4.057, 22.331], [0.131, 4.053, 23.85], [4.688, 3.755, 16.572], [2.981, 2.304, 21.831], [7.211, 9.466, 18.118], [2.935, 7.559, 23.783], [9.47, 0.675, 19.724], [8.394, 9.494, 19.774], [9.844, 8.582, 18.827], [9.483, 5.803, 23.431], [7.316, 7.491, 19.999], [8.188, 4.056, 23.805], [8.238, 9.314, 21.85], [0.521, 4.138, 18.684], [0.135, 0.554, 23.852], [1.927, 7.481, 20.173], [6.823, 0.558, 22.335], [4.699, 9.191, 17.969], [5.708, 2.307, 22.041], [6.818, 7.558, 22.332], [2.07, 5.635, 18.224], [6.881, 2.303, 18.171], [6.687, 3.867, 13.616], [0.226, 0.412, 17.486], [10.266, 9.698, 15.102], [0.016, 1.796, 13.7], [7.197, 4.656, 15.048], [10.499, 4.701, 14.053], [7.037, 4.147, 20.077], [7.509, 6.146, 16.013], [0.017, 8.332, 11.685], [0.857, 0.288, 14.263], [3.636, 5.899, 15.422], [4.086, 9.603, 15.244], [8.995, 6.853, 15.446], [10.358, 7.937, 15.246], [2.128, 0.897, 15.37], [1.666, 5.062, 12.265], [1.106, 7.46, 16.38]]}, "structure_after_r2SCAN": {"cell_angstrom": [10.5, 10.5, 29.0], "elements": "O O O Si O Si O Si O O O Si Si O Si O Si O O Si O O O Si Si O O O Si Si O Si O Si O Si O Si O Si O O Si O Si O O O O Si O O O O O O O O O O Si O Si O Si O O O O O Si O Hf Hf O Hf O O O O O O Hf O Hf Hf O Hf O Hf O O O O O Hf Hf Hf O O Hf O Hf O O O O Hf Hf O O O Hf O O O Hf O O Hf O O O Hf O O O O O O Hf O Hf O O O Hf O O Hf O O Hf O O Al Ra O O O Ra O Al O Al Ra Ra O Al O O O", "tags": "111010011010001111101001000000111001010101100100101101010011110010001110222112122122121111221112111212121121212122121122212221212111212212121221111111111111111111", "positions_angstrom": [[2.629, 5.743, 9.825], [4.203, 5.6, 11.969], [4.39, 0.473, 9.677], [3.048, 6.274, 8.378], [5.942, 6.211, 10.01], [3.704, 4.766, 5.912], [3.866, 1.414, 7.423], [5.428, 1.515, 12.046], [1.83, 9.649, 13.137], [5.513, 8.206, 5.298], [6.638, 5.032, 12.357], [8.765, 9.824, 6.23], [5.03, 0.634, 8.24], [2.208, 0.648, 5.474], [3.079, 1.147, 10.373], [5.764, 2.307, 13.437], [5.655, 7.398, 8.924], [0.828, 7.264, 13.861], [8.38, 1.661, 9.8], [8.962, 6.721, 6.422], [2.518, 7.487, 11.82], [8.94, 5.704, 7.701], [10.147, 10.12, 5.386], [9.526, 9.359, 11.061], [7.987, 1.631, 8.217], [7.657, 6.452, 5.451], [0.04, 3.918, 8.859], [5.44, 9.821, 7.348], [5.764, 9.775, 5.741], [8.961, 4.293, 8.498], [3.795, 1.444, 11.829], [6.436, 8.986, 11.292], [0.389, 1.467, 8.657], [3.611, 1.467, 5.822], [2.461, 5.691, 5.31], [5.689, 6.119, 11.625], [8.666, 0.412, 7.42], [9.888, 1.75, 12.23], [1.766, 6.825, 7.556], [0.753, 10.422, 8.941], [6.324, 6.992, 7.495], [8.098, 4.217, 9.906], [2.656, 5.883, 11.454], [6.371, 1.542, 8.29], [6.106, 6.777, 5.89], [9.555, 0.238, 11.881], [8.414, 3.063, 7.568], [5.112, 5.533, 5.486], [1.928, 10.503, 10.105], [1.471, 6.856, 5.947], [6.035, 8.78, 9.719], [9.999, 9.6, 9.536], [4.819, 0.511, 5.146], [8.029, 8.835, 11.246], [8.879, 8.308, 6.827], [6.183, 2.463, 10.94], [3.632, 4.993, 7.533], [3.628, 3.132, 5.5], [5.971, 10.422, 11.996], [0.276, 2.501, 11.122], [1.316, 8.192, 12.635], [5.861, 7.705, 12.147], [1.202, 9.896, 5.892], [1.726, 8.403, 5.413], [7.743, 2.848, 10.728], [1.096, 9.805, 7.497], [4.09, 7.516, 8.576], [7.354, 10.024, 5.414], [8.494, 2.704, 12.209], [2.446, 2.546, 9.792], [0.815, 2.709, 9.609], [10.402, 6.494, 5.68], [4.206, 9.228, 23.402], [9.462, 9.223, 23.414], [5.352, 0.475, 23.836], [3.221, 9.256, 19.64], [9.553, 3.949, 20.171], [0.426, 2.223, 22.018], [2.031, 9.009, 18.141], [5.678, 5.727, 22.017], [5.348, 3.978, 23.831], [4.411, 7.554, 19.918], [4.202, 5.725, 23.401], [8.208, 2.223, 21.831], [5.792, 0.452, 18.232], [1.544, 0.475, 22.3], [4.308, 3.752, 19.509], [0.818, 7.371, 18.348], [4.728, 1.029, 16.626], [8.314, 5.593, 19.686], [0.429, 9.225, 22.019], [8.204, 5.727, 21.83], [1.862, 0.473, 20.185], [2.043, 2.47, 17.981], [1.79, 3.904, 20.221], [1.538, 7.474, 22.296], [5.76, 4.064, 18.104], [2.982, 2.142, 19.784], [2.02, 3.797, 15.401], [2.912, 0.48, 23.775], [3.066, 2.412, 16.241], [0.106, 7.47, 23.829], [3.349, 5.74, 19.716], [5.348, 7.476, 23.833], [6.026, 7.292, 16.238], [6.917, 0.523, 20.168], [8.166, 0.476, 23.793], [5.864, 7.605, 18.288], [4.203, 2.225, 23.404], [4.301, 0.644, 19.542], [2.951, 5.722, 21.812], [9.942, 5.784, 18.514], [1.54, 3.973, 22.297], [2.957, 9.236, 21.814], [7.299, 5.58, 17.803], [5.684, 9.228, 22.022], [8.367, 2.287, 19.611], [4.73, 5.881, 18.186], [2.909, 3.976, 23.77], [9.46, 2.221, 23.414], [0.423, 5.722, 22.014], [9.634, 2.73, 17.994], [8.163, 7.476, 23.787], [6.794, 3.976, 22.313], [0.105, 3.972, 23.832], [4.605, 3.716, 16.551], [2.956, 2.223, 21.813], [7.163, 9.413, 18.084], [2.909, 7.477, 23.765], [9.402, 0.597, 19.694], [8.323, 9.435, 19.753], [9.758, 8.472, 18.842], [9.458, 5.721, 23.413], [7.245, 7.419, 20.003], [8.162, 3.974, 23.787], [8.212, 9.233, 21.831], [0.458, 4.038, 18.679], [0.11, 0.472, 23.834], [1.862, 7.374, 20.177], [6.798, 0.476, 22.316], [4.643, 9.149, 17.967], [5.682, 2.225, 22.023], [6.793, 7.476, 22.314], [2.019, 5.558, 18.212], [6.815, 2.262, 18.161], [6.505, 3.899, 13.676], [0.232, 0.326, 17.46], [10.297, 9.631, 15.036], [0.103, 1.706, 13.655], [7.058, 4.656, 15.084], [10.422, 4.644, 13.984], [6.992, 4.093, 20.052], [7.396, 6.17, 15.975], [0.013, 8.278, 11.672], [0.937, 0.206, 14.24], [3.261, 5.98, 15.762], [4.356, 9.594, 15.049], [8.862, 6.868, 15.36], [10.286, 7.877, 15.192], [2.203, 0.792, 15.33], [1.617, 4.964, 12.164], [0.916, 7.322, 16.402]]}, "run_times": ["melt and quench of 2 cells with the learned potential PET-MAD, 64 runs (162 atoms): 1,942 to 4,843 s each on 4 vCPUs (AMD EPYC, Intel Xeon).", "r²SCAN relaxation, 128 runs (162 atoms): 213 to 3,487 s each on 16 vCPUs (AMD EPYC, Intel Xeon).", "HSE06 single point, 4 runs (162 atoms): 489 to 642 s each on 16 vCPUs (AMD EPYC)."]}